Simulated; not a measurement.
{"formula": "BaIn2Te2Se2", "space_group": "Cccm", "property": "electric field gradients and quadrupole couplings", "method": {"name": "r²SCAN+rVV10", "program": "dft", "known_error": "In our tests on 74 crystals, 83 quadrupole couplings of various elements lay typically 10% from the measured ones, and within 25% four times in five, though small ones can be far off."}, "notes": ["The gradients are for atoms at rest. Vzz is the tensor's principal value of largest size. A coupling is the size of eQVzz/h, for the isotope's tabulated quadrupole moment Q (Stone, IAEA, INDC(NDS)-0833, 2021).", "Spin–orbit coupling is left out, which can move the gradients at and beside In and Te. In our tests it moved some heavy elements' by next to nothing, and Bi's in Bi₂Se₃ by over half.", "The remaining notes are on the crystal's structure and ground state.", "The gap in r²SCAN+rVV10 is typically 20 to 30% too narrow, by our tests.", "With spin–orbit coupling a gap in r²SCAN+rVV10 is usually too narrow, so it needn't be nearer the real one than the gap without."], "structure": {"cell": {"a": 7.017, "b": 11.779, "c": 11.765}, "sites": [["Ba", "4a", 0, 0, 0.25], ["In", "8l", 0.009, 0.2682, 0], ["Te", "8k", 0.25, 0.25, 0.3194], ["Se", "8l", 0.2217, 0.081, 0]], "relaxed_in": "r²SCAN+rVV10", "starting_structure": "a calculated one, made by putting other elements into a structure from the Materials Project or the Crystallography Open Database and relaxing it with the learned potential PET-OMat"}, "values": {"sites": {"Ba": {"Vzz_1e21_V_per_m2": 3.86, "asymmetry": 0.26, "isotope": "137Ba", "quadrupole_coupling_size_MHz": 22.0, "highest_NQR_line_MHz": 11.1}, "In": {"Vzz_1e21_V_per_m2": -5.17, "asymmetry": 0.29, "Vzz_axis": "at 20° to its shortest bond (to Se)", "isotope": "115In", "quadrupole_coupling_size_MHz": 96.6, "highest_NQR_line_MHz": 16.0}, "Te": {"Vzz_1e21_V_per_m2": -35.6, "asymmetry": 0.45}, "Se": {"Vzz_1e21_V_per_m2": -22.1, "asymmetry": 0.36}}}, "ground_state": {"method": "r²SCAN+rVV10", "program": "dft", "energy_above_hull_meV_per_atom": 17, "magnetic_order": "none"}, "notes_on_the_results": {"notes": ["By Löwdin's projections, In's p orbital along the axis of Vzz holds 0.55 electrons, and the two across it 0.54 each on average. These counts move charge from anions to cations, so they compare only between sites with like neighbours, and to about 0.03 electron. In our tests an imbalance of under 0.2 electron followed the gradient poorly."]}, "run_times": {"this_property": ["r²SCAN+rVV10 single point with electric field gradients (14 atoms, 96 k-points): 20 s on 16 vCPUs (AMD EPYC).", "r²SCAN+rVV10 single point (14 atoms, 96 k-points): 20 s on 16 vCPUs (AMD EPYC).", "Together these used 11 vCPU-minutes."]}}